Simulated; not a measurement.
{"formula": "Cr2IrB2", "space_group": "Immm", "property": "orbital make-up of the electronic states", "method": {"name": "r²SCAN, with Löwdin's projections of the states", "program": "our DFT code", "known_error": "In our tests on 61 crystals, our DFT code and VASP agreed within 0.05 eV on a centre and 1 point on a share nine times in ten, but another choice of orbitals often changes a share by 10 to 60% of itself, and typically moves a centre by 0.1 eV, or by 0.3 for an early metal's d and 0.7 for a metal's p."}, "notes": ["Our DFT code projects the states on free atoms' orbitals, made orthogonal by Löwdin's method, and our own script averages over energy, so counts and shares are approximate.", "A shell's centre is the mean energy of the middle 80% of its filled states, over all its element's atoms, and its marks are the means around their 10% and 90% points. Its count includes its share of the bonds, so a formally empty shell has one too.", "Energies are from the Fermi level, and states are counted down to −12 eV, or −17 for Cr 3d and B 2p. A shell may have gaps between its marks, so its centre is a mean and needn't be a level. Weight in a distant band can pull a mark far out, and the centre too.", "Densities of states are of both spins, and are converged to about 5%, except beside narrow peaks and in dips. Those at the Fermi level are averaged over about 0.1 eV, so beside a steep edge they take in its tail.", "The rest of the states lies in shells that aren't named, such as most elements' outer s, or in no orbital, as between the atoms. Most metals' empty p shells aren't projected on, so their neighbours' counts and shares take in part of that weight.", "These states are calculated without spin–orbit coupling, which would split Ir 5d.", "The remaining notes are on the crystal's structure and ground state.", "r²SCAN puts the magnetic metals Cr, Fe and Co too low in energy beside many of their compounds, so one that has been made can seem unstable, most of all where that element is among its competing phases.", "r²SCAN can give a metal moments that are too large, or that the real one lacks, and can choose the wrong order.", "r²SCAN's large moments on Cr made several metals' volumes over 5% too large in our tests."], "structure": {"cell": {"a": 3.355, "b": 4.532, "c": 6.952}, "sites": [["Cr", "4i", 0, 0, 0.2966], ["Ir", "2b", 0, 0.5, 0.5], ["B", "4g", 0, 0.3079, 0]], "relaxed_in": "r²SCAN", "starting_structure": "a guess, made by putting other elements into a known structure and scaling its cell"}, "values": {"filled_shells": {"Cr 3d": {"electrons_per_atom": 4.9, "centre_eV": -2.44, "lower_mark_eV": -5.7, "upper_mark_eV": -0.5}, "Ir 5d": {"electrons_per_atom": 7.8, "centre_eV": -4.12, "lower_mark_eV": -6.8, "upper_mark_eV": -1.3}, "B 2p": {"electrons_per_atom": 2.7, "centre_eV": -4.78, "lower_mark_eV": -8.4, "upper_mark_eV": -1.4}}, "states_at_the_fermi_level_per_eV_per_atom": 0.46, "mean_states_per_eV_per_atom_in_ranges_from_the_fermi_level": {"−1.5 to 0 eV": 0.64, "−0.3 to 0 eV": 0.49, "0 to 0.3 eV": 0.43, "0 to 1.5 eV": 0.5}, "shares_at_the_fermi_level_percent": {"Cr 3d": 60, "B 2p": 17, "Ir 5d": 17, "the rest": 6}, "states_at_the_fermi_level_per_eV_per_atom_of_its_element": {"Cr 3d": 0.69, "Ir 5d": 0.38, "B 2p": 0.2}}, "ground_state": {"method": "r²SCAN", "program": "our DFT code", "energy_above_hull_meV_per_atom": 100, "magnetic_order": "antiferromagnetic"}, "notes_on_the_results": {"notes": ["Within 1.5 eV of the Fermi level the density of states, per eV and atom and averaged over about 0.1 eV, is highest (0.81) at −1.10 eV. Within 1.5 eV of the Fermi level it is lowest (0.40) at +0.25 eV.", "The remaining notes are on the crystal's structure and ground state.", "Another structure of this formula, one from the Materials Project in space group Cmcm, lies 98 meV per atom below the crystal."]}, "run_times": {"this_property": ["Our DFT code, r²SCAN single point with density of states (10 atoms, 440 k-points, 3,000-point k-mesh for the density of states, spin-polarised): 78 s on 16 vCPUs (Intel Xeon)."]}}